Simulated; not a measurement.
{"property": "XPS core-level shifts at a defect", "host": "zinc-blende CdTe", "formula": "CdTe", "space_group": "F-43m", "defect": "a vacancy of Cd next to a vacancy of Te", "symbol": "v_Cd–v_Te(+2)", "charge": 2, "series": ["Core-level shifts of the host's atoms around native defects in zinc-blende CdTe"], "method": "Every value is calculated by DFT, and not measured, in the plane-wave PAW program VASP 6.6.1. The cell has 216 sites, on a lattice from r²SCAN in our DFT code, with one mean-value k-point, a cutoff of 320 eV and the PAW files Cd and Te_GW. The start is the lowest state of this charge in an earlier search of many sites, shapes and spins, in r²SCAN and HSE06. Its relaxation is in the meta-GGA r²SCAN, as a closed shell. That state's bonds, charges and core levels are used to choose at most three atoms, within 5.5 Å of the defect. On that structure, r²SCAN, the screened hybrid HSE06 and the GGA PBEsol give each one's binding energy as the difference of two total energies (ΔSCF), without and with a whole core hole. Its electron leaves the cell, the valence electrons relax, and the atoms and the other core electrons are held. The hole has no spin, and there is no spin–orbit coupling. Such an energy holds a constant of the PAW file, so only its shift is given, from a reference in the same supercell. Our own code aligns each cell with the perfect one by its far atoms' core levels, and takes out the potential of a charged defect's images, as Kumagai and Oba's point charges (Phys. Rev. B 89, 195205) in the crystal's calculated static permittivity. Bader charges are from critic2, with the smooth valence density summed in the whole density's basins, so they can differ from all-electron ones. The warm-ups start from neutral atoms' density, which in a charged cell draws a harmless warning from VASP's mixer (BRMIX).", "definitions": "A positive shift is to a higher binding energy. It's that between two peaks of one sample, with one Fermi level, in the limit of few defects. A defect that moves the Fermi level also moves all the peaks together, which isn't counted. A charged defect's own potential is counted, with no screening by free carriers or by a nearby defect of the other sign. The initial-state part is from the Kohn–Sham core level in the ground state, and the screening part is the rest, which is negative where the electrons screen the hole better than at the reference. The final state is the one that an SCF with a closed shell reached, and there are no satellites, widths or intensities. Few atoms lie beside a dilute defect, so a shift doesn't show that its peak could be seen. A small v is a vacancy.", "lab_check": "This method missed its lab check, whose mark was a mean miss of 25%. On 36 shifts of a host's atom with one or two known bonds changed, r²SCAN's mean miss was 0.63 eV, or 56% of the measured shifts' mean size (59% in HSE06 and 52% in PBEsol). Of the 34 that were measured at 0.3 eV or more, it gave 33 the right sign and 1 almost no shift, but it gave the smaller shift of Si–H in silicon the wrong sign. All are lines of O, C, Si, Ge or As, so no metal's line was checked, and none was measured at a lone defect in a bulk crystal. They are of the same bond at a surface, at an interface or in a film, where its strain, screening and charge differ. Our shift was too large in 13 of the 14 where our defect was charged (mostly O–H), and too small in 15 of the 22 where it was neutral. On 6 shifts between two forms of a guest, mostly in heavily doped or implanted samples, r²SCAN's mean miss was 2.55 eV (89%), with every sign right. Most of that miss is from two shifts in SiO₂ between forms of opposite charge, which it made about 2.5 times too large.", "known_error": "In our tests in r²SCAN, a cell about twice as large moved 35 shifts at 16 charged defects by a mean 0.02 eV (1.5% of their mean size) and at most 0.08, and 12 shifts at 6 neutral ones by a mean 0.04 eV (6%) and at most 0.15, at a deep defect in silicon. A cutoff of 600 eV with harder PAW files for the light elements moved 20 shifts by a mean 0.01 eV (0.7%). Like atoms' core levels in the perfect cells differ by up to 0.04 eV, and mostly by under 0.01, so a shift of under 0.1 eV means little. Searching 61 defects again, with three times the random moves, found a lower state at 7 of their 183 stable charges (4%).", "lines": [{"line": "Te 3d", "atom": "Te1", "which": "the Te whose bonds the defect changes most, or one of several such, which is on or near a site of its own, 2.2 Å from the nearest part of the defect", "neighbours_in_r²SCAN": "1 Te at 2.81 Å and 2 Cd at 2.86 to 2.91 Å", "Bader_charge_in_r²SCAN_e": -0.29, "against": "the line of Te in the perfect crystal", "note": "With the hole the lowest empty level lies only 0.20 eV in r²SCAN and 0.17 eV in PBEsol above the highest filled one, at this k-point, and the far atoms feel only part of the charge that they do of a hole in the perfect crystal (71% in PBEsol). So some charge may have fallen towards that hole, or another final state may lie close by, and this shift is less sure.", "shift_eV": {"r²SCAN": 0.87, "HSE06": 0.95, "PBEsol": 0.76}, "agreement_between_methods": "The three methods agree on the sign. They span 0.19 eV, or 22% of their mean size.", "parts_in_r²SCAN_eV": {"initial_state": 0.95, "screening": -0.08}, "alignment_and_images_included_in_r²SCAN_eV": 0.29, "reference_sites_in_r²SCAN": [{"neighbours": "4 Cd at 2.84 Å", "Bader_charge_e": -0.6}]}, {"line": "Cd 3d", "atom": "Cd6", "which": "the Cd whose bonds the defect changes most, or one of several such, which is on or near a site of its own, 3.5 Å from the nearest part of the defect", "neighbours_in_r²SCAN": "3 Te at 2.74 to 2.78 Å", "Bader_charge_in_r²SCAN_e": 0.58, "against": "the line of Cd in the perfect crystal", "shift_eV": {"r²SCAN": 0.94, "HSE06": 0.98, "PBEsol": 0.88}, "agreement_between_methods": "The three methods agree on the sign. They span 0.10 eV, or 11% of their mean size.", "parts_in_r²SCAN_eV": {"initial_state": 0.86, "screening": 0.08}, "alignment_and_images_included_in_r²SCAN_eV": 0.28, "reference_sites_in_r²SCAN": [{"neighbours": "4 Te at 2.84 Å", "Bader_charge_e": 0.6}]}], "structure_in_r²SCAN": {"shape": "A 4-fold site of Te is empty. A 4-fold site of Cd is empty. The two empty sites are 2.84 Å apart. Of the host's other atoms, these have drawn together: Te–Te from 4.64 to 2.81 Å. Of the host's other atoms, these have drawn apart: Te–Cd from 2.84 to 4.25 Å and Cd–Te from 2.84 to 4.26 Å.", "largest_force_eV_per_Å": 0.02, "triplet_above_the_closed_shell_at_this_structure_and_k_point_eV": 1.48, "nearest_and_most_shifted_atoms": {"columns": "atom, x, y and z (Å from the defect's middle), Bader charge (e), and initial-state shift (eV; Cd 3d and Te 3d) from its own site in the perfect crystal, or for one of the defect's own atoms from its reference", "rows": ["Te1 1.794 0.188 2.503 -0.29 +0.95", "Te2 -0.191 -1.798 2.505 -0.29 +0.95", "Te3 2.284 -2.284 -0.683 -0.53 -0.08", "Cd4 -2.858 2.859 1.237 +0.57 +0.83", "Cd5 -2.802 -1.235 -2.920 +0.58 +0.86", "Cd6 1.236 2.803 -2.920 +0.58 +0.86", "Cd7 4.008 -4.009 0.688 +0.59 +0.14", "Cd8 3.935 -0.920 4.126 +0.59 +0.33", "Cd9 0.921 -3.936 4.128 +0.59 +0.33", "Cd10 4.036 -1.014 -2.400 +0.59 +0.26", "Cd11 1.015 -4.038 -2.400 +0.59 +0.26", "Cd12 0.770 2.234 4.218 +0.58 +0.42", "Cd13 -2.236 -0.771 4.220 +0.58 +0.42", "Te14 -4.146 -2.423 -0.797 -0.58 +0.69", "Te15 2.423 4.146 -0.796 -0.57 +0.70", "Te16 -4.065 0.750 2.550 -0.58 +0.55", "Cd17 -2.742 -4.492 0.426 +0.57 +0.81", "Cd18 4.492 2.744 0.427 +0.57 +0.81"]}, "primitive_cell_Å": ["3.2787 -3.2787 0.0000", "-3.2787 0.0000 -3.2787", "3.2787 3.2787 0.0000"], "supercell_matrix": [[-3, -6, -3], [-3, 0, 3], [-3, 0, -3]], "nearest_image_Å": 19.7}, "run_times": ["r²SCAN relaxation in VASP, with core levels and a triplet's single point (214 atoms): 5,067 s on 16 vCPUs (Intel Xeon).", "r²SCAN relaxation of the perfect cell in VASP, with core levels (216 atoms): 1,719 s on 16 vCPUs (AMD EPYC).", "r²SCAN single point in VASP, and its Bader charges in critic2, 2 runs (214 to 216 atoms): 1,138 to 2,111 s each on 16 vCPUs (AMD EPYC, Intel Xeon).", "r²SCAN single points without a core hole and with each, in VASP, from a semilocal warm-up, 3 runs (214 to 216 atoms): 1,744 to 4,147 s each on 16 vCPUs (Intel Xeon).", "HSE06 single point without a core hole, in VASP, from a semilocal warm-up, 2 runs (214 to 216 atoms): 5,432 to 6,524 s each on 16 vCPUs (AMD EPYC, Intel Xeon).", "HSE06 single point with a core hole, in VASP, from a semilocal warm-up, 4 runs (214 to 216 atoms): 4,794 to 9,884 s each on 16 vCPUs (AMD EPYC).", "PBEsol single points without a core hole and with each, in VASP, from a semilocal warm-up, 3 runs (214 to 216 atoms): 1,318 to 2,337 s each on 16 vCPUs (AMD EPYC, Intel Xeon).", "PBEsol single point without a core hole, in VASP, from a semilocal warm-up (216 atoms): 646 s on 16 vCPUs (Intel Xeon)."]}